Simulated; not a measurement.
{"formula": "AgHf4S8", "space_group": "R-3m", "property": "Bader charges", "method": {"name": "r²SCAN, with Bader's analysis of the density", "program": "our DFT code", "known_error": "In our tests on over 100 crystals, our DFT code's and VASP's mean charges of an element differed by 0.01 e in the median, and by about 0.3 e at most, in perchlorates, where our DFT code's match a calculation with all the electrons."}, "notes": ["A Bader charge is not an oxidation state: in a salt it's usually smaller, and in an alloy it also counts how the atoms share the space.", "Our own script averages the atoms' charges, and gives any maximum of the density on a bond between two like atoms of a non-metal or metalloid to those atoms.", "Electrons between the atoms, as in an electride, count as an atom's unless the density has a maximum there.", "The values leave out spin–orbit coupling."], "structure": {"cell": {"a": 7.255, "c": 19.617}, "sites": [["Ag", "3a", 0, 0, 0], ["Hf", "3b", 0, 0, 0.5], ["Hf", "9d", 0.5, 0, 0.5], ["S", "6c", 0, 0, 0.2406], ["S", "18h", 0.1661, 0.8339, 0.5749]], "relaxed_in": "r²SCAN", "starting_structure": "a calculated one from the Alexandria database"}, "values": {"mean_charges_e": {"Ag": 0.58, "Hf": 2.19, "S": -1.16}, "mean_basin_volumes_Å3": {"Ag": 19.3, "Hf": 12.3, "S": 28.4}}, "ground_state": {"method": "r²SCAN", "program": "our DFT code", "energy_above_hull_meV_per_atom": 74, "magnetic_order": "none"}, "notes_on_the_results": {"notes": ["The remaining notes are on the crystal's structure and ground state.", "The ground state's Fermi level lies about 0.4 eV above a gap of about 1.2 eV, with 1 electron between them for every 13 atoms."]}, "run_times": {"this_property": ["Our DFT code, r²SCAN single point with Bader charges (13 atoms, 7×7×7 k-mesh): 48 s on 4 vCPUs (Intel Xeon)."]}}